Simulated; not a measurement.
{"formula": "WRu3", "space_group": "Pmmn", "property": "phonon spectrum", "method": {"name": "harmonic phonons by finite displacements in r²SCAN", "program": "The DFT code for the forces and phonopy 4.13 for the interpolation, with our own scripts for the force constants and sums", "known_error": "In our tests on crystals that r²SCAN makes metals without moments, the entropy at 298 K was typically 2% from the measured one and at worst 13% too low (13 crystals), the highest optical frequency at Γ, without any longitudinal shift, typically 4% and at worst 14% (14), and the zone's boundary wasn't tested."}, "notes": ["The force constants are from frozen waves at 10 distinct wavevectors, on a superlattice that is at least 10 Å across.", "The electrons are smeared by 0.15 eV, which weakens any anomaly that comes from the Fermi surface.", "The sums over the modes are given whether or not the crystal survives to each temperature, and leave out anharmonicity, thermal expansion and the electrons' part.", "The k-points can move a metal's low modes far: in our tests a denser mesh raised one by half in one metal, and made a large imaginary one real in another.", "An instability that the Fermi surface causes between the calculated wavevectors could be missed, as could a weak one to a uniform strain.", "The Debye temperature is that of a Debye spectrum with the same mean frequency, and can lie far from the usual one, which rests on the sound waves.", "The dispersion's lines are in the reciprocal axes of the conventional cell, and run from Γ up to the wave that doubles the primitive cell. A point with * is interpolated, which is least sure for the lowest branches, and can make a real mode imaginary.", "Wavevectors q are in the reciprocal axes of the conventional cell.", "The values leave out spin–orbit coupling."], "caution": "The crystal's structure or ground state is in some doubt; see the notes after the results.", "values": {"has_imaginary_modes": false, "highest_frequency_cm-1": 253, "optical_frequencies_at_gamma_cm-1": [107, 111, 130, 156, 159, 161, 161, 163, 172, 174, 176, 185, 187, 196, 200, 203, 212, 218, 219, 234, 236], "frequencies_at_zone_boundary_cm-1": {"q = (0, 0, 1/2)": [90, 97, 100, 101, 103, 127, 134, 140, 153, 159, 163, 171, 182, 186, 189, 194, 195, 202, 204, 208, 215, 223, 230, 236], "q = (0, 1/2, 0)": [92, 92, 95, 95, 143, 143, 151, 151, 153, 153, 183, 183, 183, 183, 204, 204, 204, 204, 211, 211, 218, 218, 231, 231], "q = (1/2, 0, 0)": [95, 95, 99, 99, 119, 119, 133, 133, 145, 145, 157, 157, 189, 189, 202, 202, 204, 204, 218, 218, 241, 241, 245, 245], "q = (0, 1/2, 1/2)": [109, 109, 117, 117, 129, 129, 141, 141, 157, 157, 179, 179, 192, 192, 198, 198, 204, 204, 206, 206, 215, 215, 233, 233], "q = (1/2, 1/2, 0)": [115, 115, 118, 118, 125, 125, 143, 143, 153, 153, 163, 163, 194, 194, 215, 215, 218, 218, 221, 221, 235, 235, 245, 245], "q = (1/2, 0, 1/2)": [118, 118, 120, 120, 123, 123, 151, 151, 153, 153, 164, 164, 169, 169, 175, 175, 226, 226, 226, 226, 236, 236, 248, 248], "q = (1/2, 1/2, 1/2)": [120, 120, 120, 120, 127, 127, 148, 148, 155, 155, 163, 163, 190, 190, 201, 201, 227, 227, 232, 232, 235, 235, 249, 249]}, "dispersion_cm-1": {"(ζ, 0, 0)": {"ζ = 0": [0, 0, 0, 107, 111, 130, 156, 159, 161, 161, 163, 172, 174, 176, 185, 187, 196, 200, 203, 212, 218, 219, 234, 236], "ζ = 1/8*": [25, 30, 57, 106, 114, 128, 138, 149, 154, 155, 163, 173, 177, 180, 189, 190, 196, 198, 207, 209, 215, 230, 238, 239], "ζ = 1/4*": [51, 55, 107, 108, 117, 123, 123, 139, 142, 144, 159, 169, 175, 187, 187, 193, 195, 205, 208, 216, 222, 237, 241, 248], "ζ = 3/8*": [76, 76, 110, 112, 115, 118, 129, 136, 136, 157, 161, 162, 176, 187, 190, 199, 200, 211, 213, 219, 231, 243, 244, 249], "ζ = 1/2": [95, 95, 99, 99, 119, 119, 133, 133, 145, 145, 157, 157, 189, 189, 202, 202, 204, 204, 218, 218, 241, 241, 245, 245]}, "(0, ζ, 0)": {"ζ = 0": [0, 0, 0, 107, 111, 130, 156, 159, 161, 161, 163, 172, 174, 176, 185, 187, 196, 200, 203, 212, 218, 219, 234, 236], "ζ = 1/8*": [26, 26, 48, 108, 117, 128, 158, 159, 160, 160, 163, 173, 175, 175, 186, 191, 198, 201, 206, 211, 218, 219, 234, 236], "ζ = 1/4*": [51, 52, 92, 109, 123, 131, 154, 154, 157, 159, 175, 175, 178, 179, 190, 195, 204, 204, 207, 213, 214, 219, 233, 235], "ζ = 3/8*": [74, 75, 105, 111, 126, 141, 150, 152, 155, 156, 180, 181, 182, 182, 199, 201, 204, 206, 208, 209, 218, 219, 231, 233], "ζ = 1/2": [92, 92, 95, 95, 143, 143, 151, 151, 153, 153, 183, 183, 183, 183, 204, 204, 204, 204, 211, 211, 218, 218, 231, 231]}, "(0, 0, ζ)": {"ζ = 0": [0, 0, 0, 107, 111, 130, 156, 159, 161, 161, 163, 172, 174, 176, 185, 187, 196, 200, 203, 212, 218, 219, 234, 236], "ζ = 1/8*": [33, 33, 57, 106, 111, 127, 153, 156, 158, 158, 164, 169, 176, 178, 179, 188, 196, 204, 205, 210, 219, 221, 229, 241], "ζ = 1/4*": [63, 63, 102, 106, 110, 117, 143, 149, 155, 157, 162, 166, 168, 186, 186, 189, 196, 205, 206, 209, 217, 225, 227, 242], "ζ = 3/8*": [84, 87, 101, 103, 107, 132, 135, 139, 156, 157, 164, 169, 169, 184, 191, 197, 198, 198, 204, 209, 216, 224, 228, 240], "ζ = 1/2": [90, 97, 100, 101, 103, 127, 134, 140, 153, 159, 163, 171, 182, 186, 189, 194, 195, 202, 204, 208, 215, 223, 230, 236]}}, "density_of_states": {"bin_width_cm-1": 20, "percent_of_modes": [0, 0, 0, 1, 3, 14, 10, 12, 12, 15, 13, 14, 5]}, "mean_frequency_cm-1": 172, "mean_frequency_by_element_cm-1": {"W": 127, "Ru": 186}, "debye_temperature_of_the_mean_frequency_K": 329, "widest_gap_cm-1": 0, "zero_point_energy_meV_per_atom": 31.9, "vibrational_free_energy_meV_per_atom": {"50 K": 32, "100 K": 29, "200 K": 12, "298 K": -16, "600 K": -143, "1000 K": -372}, "vibrational_entropy_J_per_K_mol_atoms": {"50 K": 2.0, "100 K": 9.2, "200 K": 22.4, "298 K": 31.5, "600 K": 48.4, "1000 K": 61.0}, "isochoric_heat_capacity_J_per_K_mol_atoms": {"50 K": 5.6, "100 K": 15.4, "200 K": 21.9, "298 K": 23.5, "600 K": 24.6, "1000 K": 24.8}, "isochoric_specific_heat_at_298_K_J_per_g_K": 0.193, "mean_on_site_force_constant_N_per_m": {"W": 188, "Ru": 217}, "rms_displacement_along_one_axis_at_298_K_Å": {"W": 0.055, "Ru": 0.053}, "rms_displacement_along_one_axis_at_0_K_Å": {"W": 0.028, "Ru": 0.031}, "rms_displacement_by_axis_at_298_K_Å": {"W": {"a": 0.058, "b": 0.053, "c": 0.054}, "Ru": {"a": 0.055, "b": 0.052, "c": 0.052}}}, "structure": {"origin_choice": 2, "cell": {"a": 4.334, "b": 5.476, "c": 4.739}, "sites": [["W", "2a", 0.25, 0.25, 0.1626], ["Ru", "2b", 0.25, 0.75, 0.1683], ["Ru", "4e", 0.25, 0.0001, 0.6669]], "relaxed_in": "r²SCAN", "starting_structure": "a calculated one from the Alexandria database"}, "ground_state": {"method": "r²SCAN", "program": "dft", "energy_above_hull_meV_per_atom": 16, "magnetic_order": "none"}, "notes_on_the_results": {"notes": ["The zone's boundary is listed only where a wave doubles the cell. The softest mode there has 83% of its kinetic energy on W and 17% on Ru, and moves the atoms mostly along a. W moves furthest.", "The spectrum has no gap wider than 6 cm⁻¹.", "The remaining notes are on the crystal's structure and ground state.", "The crystal lies 16 meV per atom above another structure of this formula, one from the Materials Project in space group P6_3/mmc."]}, "run_times": {"this_property": ["r²SCAN single point (8 atoms, 864 k-points): 44 s on 4 vCPUs (Intel Xeon).", "r²SCAN single point, 47 runs: from 15 s (8 atoms, 864 k-points) to 5.1 min (32 atoms, 216 k-points) on 16 vCPUs, summing to 71 min.", "phonopy, phonon spectrum and thermal properties from given force constants (8 atoms): 1 s on 4 vCPUs (AMD EPYC).", "phonopy, phonon density of states from given force constants (8 atoms): 1 s on 4 vCPUs (AMD EPYC).", "phonopy, phonon dispersion from given force constants (8 atoms): 1 s on 4 vCPUs (AMD EPYC).", "Together these used 19 vCPU-hours."]}}